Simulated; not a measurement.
{"formula": "FeSe2O5", "space_group": "C2/c", "property": "electric field gradients and quadrupole couplings", "method": {"name": "r²SCAN+U (U = 2.5 eV on Fe)", "program": "dft", "known_error": "In our tests on 74 crystals, none a known magnet or with a U, 83 quadrupole couplings lay typically 10% from the measured ones, but small ones can be far off, and in four salts with nearly degenerate d orbitals Fe's Mössbauer splittings were mostly 1.6 to 3 times too large."}, "notes": ["The gradients are for atoms at rest. Vzz is the tensor's principal value of largest size. A coupling is the size of eQVzz/h, for the isotope's tabulated quadrupole moment Q (Stone, IAEA, INDC(NDS)-0833, 2021). A site's number counts its element's sites in the structure's order.", "The gradients are those of the magnetic state, whose order, uneven filling of the orbitals or slight distortion can give a site a gradient or an asymmetry that the structure's symmetry forbids. Where it makes a site's atoms differ, the largest is given. An NQR line leaves out the hyperfine field of that order, which would split it.", "The remaining notes are on the crystal's structure and ground state.", "In our tests on oxides, the gap in r²SCAN with a U missed measured ones by 0.5 eV on average, and was about as often too wide as too narrow.", "r²SCAN+U can choose the wrong magnetic order, or give one to a crystal that really has none."], "caution": "The crystal's structure or ground state is in some doubt; see the notes after the results.", "structure": {"cell": {"a": 7.942, "b": 10.76, "c": 5.896, "beta": 118.52}, "sites": [["Fe", "4e", 0, 0.0759, 0.25], ["Se", "8f", 0.1489, 0.3561, 0.1236], ["O", "4e", 0, 0.4234, 0.25], ["O", "8f", 0.1484, 0.0686, 0.6702], ["O", "8f", 0.188, 0.2113, 0.235]], "relaxed_in": "r²SCAN+U (U = 2.5 eV on Fe)", "starting_structure": "a guess, made by putting other elements into another crystal's structure, and relaxing or resizing it with learned potentials"}, "values": {"sites": {"Fe": {"Vzz_1e21_V_per_m2": 19.3, "asymmetry": 0.34}, "Se": {"Vzz_1e21_V_per_m2": -36.9, "asymmetry": 0.5}, "O1": {"Vzz_1e21_V_per_m2": 16.1, "asymmetry": 0.6, "Vzz_axis": "at 23° to its shortest bond (to Se)", "isotope": "17O", "quadrupole_coupling_size_MHz": 9.99, "highest_NQR_line_MHz": 2.82}, "O2": {"Vzz_1e21_V_per_m2": 13.6, "asymmetry": 0.22, "Vzz_axis": "towards a neighbouring Se", "isotope": "17O", "quadrupole_coupling_size_MHz": 8.43, "highest_NQR_line_MHz": 2.51}, "O3": {"Vzz_1e21_V_per_m2": 13.8, "asymmetry": 0.4, "Vzz_axis": "towards a neighbouring Se", "isotope": "17O", "quadrupole_coupling_size_MHz": 8.56, "highest_NQR_line_MHz": 2.49}}}, "ground_state": {"method": "r²SCAN+U", "program": "dft", "energy_above_hull_meV_per_atom": 40, "magnetic_order": "antiferromagnetic"}, "notes_on_the_results": {"notes": ["By Löwdin's projections, O1's p orbital along the axis of Vzz holds 1.34 electrons, and the two across it 1.79 each on average; O2's p orbital along the axis of Vzz holds 1.43 electrons, and the two across it 1.81 each on average; O3's p orbital along the axis of Vzz holds 1.42 electrons, and the two across it 1.79 each on average. These counts move charge from anions to cations, so they compare only between sites with like neighbours, and to about 0.03 electron. In our tests such counts followed large changes of a gradient, but not always those of about 10%.", "The remaining notes are on the crystal's structure and ground state.", "The electrons with a U may settle in several states, and this is the lowest that a search found in this cell."]}, "run_times": {"this_property": ["r²SCAN+U single point with electric field gradients (32 atoms, 90 k-points, spin-polarised): 76 s on 16 vCPUs (AMD EPYC).", "r²SCAN+U single point (32 atoms, 90 k-points, spin-polarised): 77 s on 16 vCPUs (AMD EPYC).", "Together these used 41 vCPU-minutes."]}}